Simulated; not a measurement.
{"formula": "CuGaS2", "space_group": "I-42d", "property": "relaxed structure and ground state", "method": {"name": "PBEsol", "program": "dft", "in_general": "The crystal is relaxed with density functional theory in a plane-wave PAW code, using PBEsol, a GGA functional, with spin. DFT starts from a learned potential's guess (PET-MAD or PET-OMat) where that lies near the starting structure, and from the starting structure too where the guess goes far. A few collinear magnetic orders are tried wherever a moment survives, and the relaxation keeps the starting symmetry unless such an order lowers it. All this is at 0 K, for perfectly ordered crystals, without zero-point energy, spin–orbit coupling, a Hubbard U or long-range dispersion forces."}, "structure": {"cell": {"a": 5.28, "c": 10.483}, "sites": [["Cu", "4a", 0, 0, 0], ["Ga", "4b", 0, 0, 0.5], ["S", "8d", 0.2454, 0.25, 0.125]], "relaxed_in": "PBEsol", "starting_structure": "a measured one from the Crystallography Open Database", "before_relaxation": {"space_group": "I-42d", "cell": {"a": 5.347, "c": 10.474}, "sites": [["Cu", "4a", 0, 0, 0], ["Ga", "4b", 0, 0, 0.5], ["S", "8d", 0.2538, 0.25, 0.125]]}}, "values": {"volume_Å3_per_atom": 18.27, "density_g_per_cm3": 4.49, "formation_energy_eV_per_atom": -0.612, "band_gap_eV": 0.8, "least_direct_gap_eV": 0.8, "magnetic_order": "none"}, "measured": ["Measured at an unlisted temperature: a = 5.347 Å and c = 10.474 Å (Abrahams and Bernstein, The Journal of Chemical Physics, 1973; COD 9009886). The relaxed volume is 2.4% smaller. In the measured cell, the relaxed fractional coordinates put every atom within 0.05 Å of its measured place."], "notes_on_the_results": {"notes": ["Relaxed CuGaS₂: space group I-42d, 8 atoms in the primitive cell, 18.27 Å³ per atom, 4.49 g/cm³", "Neighbours: Cu has 4 S at 2.27 Å [CuS₄ tetrahedron]. Ga has 4 S at 2.30 Å [GaS₄ tetrahedron]. S has 2 Cu at 2.27 Å and 2 Ga at 2.30 Å. The shortest Cu–Cu distance is 3.72 Å, Cu–Ga 3.72 Å and Ga–Ga 3.72 Å.", "Formation energy: −0.612 eV per atom, from fcc Cu (space group Fm-3m), α-Ga (space group Cmce) and orthorhombic S₈ (space group Fddd).", "Magnetism: no moments survive from a start with parallel spins.", "Band gap (PBEsol): 0.80 eV, direct, at Γ."]}, "run_times": {"this_calculation": ["PBEsol single point, 3 runs (8 atoms): from 5 s (245 k-points) to 8 s (75 k-points, spin-polarised) on 4 vCPUs (Intel Xeon), summing to 19 s.", "PBEsol relaxation (8 atoms, 147 k-points, 6 steps): 55 s on 4 vCPUs (Intel Xeon).", "PBEsol single point with band energies, 2 runs (8 atoms, 147 k-points): 4 s (bands at 3 k-points) and 36 s (bands at 90 k-points) on 4 vCPUs.", "Together these used 7.6 vCPU-minutes."]}}